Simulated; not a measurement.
{"material": "Re on GaAs(110)", "family": "semiconductors under one contact", "design": {"semiconductor": "GaAs", "face": "(110)", "contact": "Re"}, "name": "Re on GaAs(110)", "semiconductor": "GaAs", "semiconductor_face": "(110)", "contact": "Re", "contact_structure": "hcp", "contact_space_group": "P6_3/mmc", "spin": "none, so any magnetic order is left out", "terminating_element": null, "segregated_element": null, "method": "Periodic cells of alternating semiconductor and contact, each with two interfaces and its own orientation of the contact, which takes the strain. The learned potential PET-MAD chose each cell's endings and arrangement. Our DFT code then relaxed all but the semiconductor's middle in r²SCAN (PAW, 480 eV). A barrier joins r²SCAN's Fermi level to the bulk's HSE06 band edges through the electrostatic potential in that middle, with spin–orbit coupling in the valence edge. It and the interface energy are means of the cell's two interfaces. The interface energy is against the bulk semiconductor and the strained contact, whose strain energy is the learned potential's, at the chemical potentials given, which are in the middle of any range that is left free, and against the pure element for any added atoms. That with no reservoir has each cell at the potentials that favour it least, of those that the two crystals allow. A relaxation has settled once its forces are under 0.12 eV/Å and the next step promises under 0.03 eV, or once they are under 0.35 eV/Å and two steps have gained under 0.03 eV.", "check_against_measurements": {"summary": "The calculated electron barriers were compared with 84 published values, for cleanly laid metals and a few silicides on 16 semiconductors, and their difference between two semiconductors under one contact was 0.42 eV off (root mean square), or 0.38 eV without two partly finished cases. Diamond, SiC, GaN and ZnO were then set aside, as their barriers had been 0.6 to 1.2 eV off in separate checks of changing the contact, and on the other eleven it was 0.30 eV off, against 0.58 eV for predicting none, with barriers that were 0.16 eV too low on average, and nearly 0.4 eV on ZnS, ZnTe and CdTe. The difference between two contacts on one III–V crystal was worse than predicting none, and so was that between two nitrides or other such compounds on Si or Ge. On Ge, counting a later comparison, six of the seven contacts that were calculated under 0.35 eV measure 0.49 to 0.60. The ordered alloys, InAs, GaSb, AlSb, AlP, BP, BAs, BeTe, CdSe, the polar faces of CdS, compound contacts on any of these but Si and Ge, hole barriers, interface energies and the effect of changing the face are unchecked.", "properties": {"electron barrier": {"bar": "missed, with an error in a change of 0.42 eV, against a bar of 0.40 and 1.50 for predicting no change, once two partly finished cases are counted", "least_change_taken_as_resolved": "0.45 eV"}}, "failed": {"a barrier's change between two contacts on one III–V crystal": "an error in a change of 0.22 eV, against a bar of 0.40 and 0.17 for predicting no change", "a barrier's change between two nitrides or other such compounds on Si or Ge": "an error in a change of 0.36 eV, against a bar of 0.40 and 0.26 for predicting no change"}}, "notes": ["arsenic's chemical potential is against its layers as r²SCAN relaxed them, which lie much further apart than in grey arsenic", "every interface is clean and at 0 K; the search lets the outer 3 to 4 Å of each crystal mix, which for a reactive metal can take up most or all of the contact, as that may be only 11 Å thick", "the search is short and can miss the lowest arrangement, and the barriers have no image lowering or band bending", "the k-mesh is shifted to leave out the zone's centre, so states at a band's very edge aren't sampled; a negative barrier means that the Fermi level lies in the band, and its size is rough", "VASP supplied the band edges' small steps from the k-mesh to the true extrema, and the spin–orbit shift"], "caution": "Some of these results are doubtful; see the notes after them.", "electron_barrier_eV": 0.39, "hole_barrier_eV": 0.84, "hse06_band_gap_eV": 1.23, "interface_energy_J_per_m2": 1.73, "interface_energy_with_no_reservoir_J_per_m2": 1.81, "values_are": "means over the cells", "cells_without_a_result": 0, "barrier_standard_error_eV": 0.18, "barrier_standard_error_is": "from these cells' scatter", "chemical_potentials_against_the_elements_eV": {"Ga": -0.45, "As": -0.45, "Re": 0.0}, "cells": [{"contact_face": "(0001)", "contact_strains_percent": [0.2, -6.0], "area_angstrom2": 68.2, "formula": "As39Ga41Re64", "electron_barrier_eV": 0.19, "hole_barrier_eV": 1.04, "interface_energy_J_per_m2": 1.76, "rough_electron_barriers_at_the_semiconductors_upper_and_lower_faces_from_the_field_in_its_middle_eV": [0.12, 0.25], "k_mesh": [4, 4, 1], "largest_force_eV_per_angstrom": 0.078, "relaxation_settled": true, "thickest_mixed_layer_angstrom": 0.3, "contact_atoms": 64, "contact_atoms_over_3.6_angstrom_from_the_semiconductors": 37, "structure_from_the_learned_potential": {"lattice_angstrom": [[4.01, 5.671, 0.0], [-8.019, 5.671, 0.0], [4.697, -0.911, 39.833]], "species": ["Re", "Re", "Re", "Re", "Re", "Re", "Re", "Re", "Re", "Re", "Re", "Re", "Re", "Ga", "Re", "Re", "Re", "Re", "Re", "Re", "Re", "Re", "As", "Ga", "As", "Ga", "As", "Ga", "As", "As", "Ga", "As", "Ga", "Ga", "Ga", "Ga", "Ga", "As", "As", "As", "Ga", "As", "Ga", "As", "Ga", "As", "Ga", "As", "Ga", "As", "Ga", "As", "Ga", "As", "Ga", "As", "Ga", "As", "Ga", "As", "Ga", "As", "Ga", "As", "Ga", "As", "Ga", "As", "Ga", "As", "Ga", "As", "Ga", "As", "Ga", "As", "Ga", "As", "Ga", "As", "Ga", "As", "As", "As", "As", "Ga", "Ga", "Ga", "Ga", "Ga", "As", "Ga", "As", "As", "Ga", "As", "Ga", "As", "As", "Ga", "Re", "Re", "Re", "Re", "Re", "Re", "Re", "Re", "Ga", "Re", "Re", "Re", "Re", "Re", "Re", "Re", "Re", "Re", "Re", "Re", "Re", "Re", "Re", "Re", "Re", "Re", "Re", "Re", "Re", "Re", "Re", "Re", "Re", "Re", "Re", "Re", "Re", "Re", "Re", "Re", "Re", "Re", "Re", "Re"], "cartesian_positions_angstrom": [[-4.223, 7.132, -16.63], [0.521, 7.655, -16.573], [-1.711, 6.104, -16.562], [-6.435, 5.606, -16.546], [-0.977, 0.954, -16.542], [1.228, 2.51, -16.539], [-1.347, 3.521, -16.503], [-2.069, 8.717, -16.508], [-4.637, 9.726, -16.432], [0.86, 5.06, -16.412], [-3.9, 4.575, -16.358], [-1.008, 7.499, -14.456], [-3.624, 8.512, -14.36], [-5.735, 6.96, -14.318], [-0.753, 4.922, -14.326], [1.478, 6.497, -14.296], [-3.93, 11.164, -14.292], [-0.28, 2.314, -14.272], [-2.86, 3.371, -14.224], [-3.218, 6.025, -14.2], [-5.48, 4.398, -14.169], [1.907, 3.872, -14.021], [0.58, 5.251, -12.308], [-2.263, 7.968, -12.252], [-3.871, 4.57, -12.243], [-1.754, 2.256, -12.154], [-4.254, 9.836, -12.184], [1.055, 2.362, -12.081], [-6.087, 6.977, -10.083], [-1.987, 7.122, -10.011], [-3.967, 5.677, -10.047], [2.107, 7.136, -9.887], [-4.052, 11.201, -9.991], [0.076, 5.811, -9.949], [-6.049, 8.435, -8.053], [-2.0, 8.517, -7.995], [-1.971, 2.915, -7.946], [0.038, 4.275, -8.051], [-4.014, 4.268, -8.045], [-4.044, 9.839, -8.002], [-4.01, 5.671, -6.015], [-2.005, 7.088, -6.015], [0.0, 0.0, -6.015], [-6.015, 7.088, -6.015], [0.0, 5.671, -6.015], [-2.005, 1.418, -6.015], [-2.005, 8.506, -4.01], [-4.01, 4.253, -4.01], [2.005, 2.835, -4.01], [-4.01, 9.924, -4.01], [-2.005, 2.835, -4.01], [0.0, 4.253, -4.01], [-4.01, 5.671, -2.005], [-2.005, 7.088, -2.005], [0.0, 0.0, -2.005], [-6.015, 7.088, -2.005], [0.0, 5.671, -2.005], [-2.005, 1.418, -2.005], [-2.005, 8.506, 0.0], [-4.01, 4.253, 0.0], [2.005, 2.835, 0.0], [-4.01, 9.924, 0.0], [-2.005, 2.835, 0.0], [0.0, 4.253, 0.0], [-4.01, 5.671, 2.005], [-2.005, 7.088, 2.005], [0.0, 0.0, 2.005], [-6.015, 7.088, 2.005], [0.0, 5.671, 2.005], [-2.005, 1.418, 2.005], [-2.005, 8.506, 4.01], [-4.01, 4.253, 4.01], [2.005, 2.835, 4.01], [-4.01, 9.924, 4.01], [-2.005, 2.835, 4.01], [0.0, 4.253, 4.01], [-4.01, 5.671, 6.015], [-2.005, 7.088, 6.015], [0.0, 0.0, 6.015], [-6.015, 7.088, 6.015], [0.0, 5.671, 6.015], [-2.005, 1.418, 6.015], [-4.029, 9.869, 8.005], [-0.008, 4.217, 8.012], [-3.994, 4.303, 8.068], [-2.021, 2.864, 7.983], [-1.984, 8.546, 7.986], [-6.031, 8.459, 8.026], [-0.027, 5.71, 9.911], [-4.039, 11.2, 10.025], [2.025, 7.013, 9.935], [-3.949, 5.781, 10.041], [-6.088, 7.003, 10.046], [-1.95, 7.218, 10.053], [-1.6, 8.563, 12.072], [-4.036, 9.83, 12.165], [-6.188, 8.099, 12.169], [0.002, 4.796, 12.201], [-3.464, 4.672, 12.201], [1.622, 7.375, 12.252], [-1.728, 4.67, 14.04], [-3.972, 3.076, 14.138], [-2.462, 9.822, 14.221], [2.998, 5.256, 14.226], [-4.642, 8.25, 14.232], [0.812, 3.623, 14.274], [-4.326, 5.76, 14.271], [0.4, 6.232, 14.274], [-2.16, 7.205, 14.36], [-6.876, 6.711, 14.416], [-1.345, 2.121, 14.458], [-3.288, 4.535, 16.357], [-4.022, 9.686, 16.392], [1.455, 5.058, 16.437], [-6.198, 8.143, 16.504], [-5.834, 5.532, 16.507], [-0.728, 3.53, 16.507], [-1.457, 8.639, 16.511], [-1.118, 6.059, 16.53], [1.063, 7.637, 16.535], [-0.379, 0.909, 16.594], [-3.689, 7.116, 16.631], [-1.751, 4.684, 18.779], [-2.085, 7.269, 18.787], [-4.653, 8.307, 18.795], [0.808, 3.659, 18.749], [-3.93, 3.158, 18.754], [-2.48, 9.836, 18.748], [3.003, 5.186, 18.791], [0.455, 6.229, 18.756], [-4.282, 5.706, 18.773], [-6.822, 6.752, 18.805], [-1.37, 2.115, 18.784], [-0.731, 3.503, 21.047], [-1.121, 6.078, 21.026], [-3.667, 7.102, 21.051], [-6.218, 8.153, 21.054], [1.071, 7.628, 21.039], [-1.473, 8.659, 21.048], [-4.003, 9.68, 21.084], [1.44, 5.032, 21.036], [-3.29, 4.516, 21.087], [-5.852, 5.548, 21.038], [-0.393, 0.92, 21.032]]}, "structure_relaxed_in_r2scan": {"lattice_angstrom": [[4.01, 5.671, 0.0], [-8.019, 5.671, 0.0], [4.682, -0.951, 39.898]], "species": ["Re", "Re", "Re", "Re", "Re", "Re", "Re", "Re", "Re", "Re", "Re", "Re", "Re", "Ga", "Re", "Re", "Re", "Re", "Re", "Re", "Re", "Re", "As", "Ga", "As", "Ga", "As", "Ga", "As", "As", "Ga", "As", "Ga", "Ga", "Ga", "Ga", "Ga", "As", "As", "As", "Ga", "As", "Ga", "As", "Ga", "As", "Ga", "As", "Ga", "As", "Ga", "As", "Ga", "As", "Ga", "As", "Ga", "As", "Ga", "As", "Ga", "As", "Ga", "As", "Ga", "As", "Ga", "As", "Ga", "As", "Ga", "As", "Ga", "As", "Ga", "As", "Ga", "As", "Ga", "As", "Ga", "As", "As", "As", "As", "Ga", "Ga", "Ga", "Ga", "Ga", "As", "Ga", "As", "As", "Ga", "As", "Ga", "As", "As", "Ga", "Re", "Re", "Re", "Re", "Re", "Re", "Re", "Re", "Ga", "Re", "Re", "Re", "Re", "Re", "Re", "Re", "Re", "Re", "Re", "Re", "Re", "Re", "Re", "Re", "Re", "Re", "Re", "Re", "Re", "Re", "Re", "Re", "Re", "Re", "Re", "Re", "Re", "Re", "Re", "Re", "Re", "Re", "Re", "Re"], "cartesian_positions_angstrom": [[-4.19, 7.151, -16.663], [0.502, 7.686, -16.57], [-1.672, 6.126, -16.522], [-6.432, 5.636, -16.606], [-0.987, 0.97, -16.573], [1.256, 2.528, -16.555], [-1.344, 3.539, -16.543], [-2.025, 8.735, -16.471], [-4.637, 9.745, -16.434], [0.87, 5.09, -16.419], [-3.887, 4.618, -16.337], [-0.973, 7.536, -14.382], [-3.595, 8.571, -14.412], [-5.704, 7.009, -14.267], [-0.714, 4.951, -14.369], [1.496, 6.509, -14.326], [-3.888, 11.211, -14.312], [-0.262, 2.337, -14.338], [-2.837, 3.424, -14.271], [-3.18, 6.097, -14.196], [-5.45, 4.456, -14.213], [1.924, 3.9, -13.992], [0.524, 5.283, -12.306], [-2.462, 7.859, -12.23], [-3.835, 4.599, -12.268], [-1.746, 2.278, -12.197], [-4.236, 9.887, -12.203], [1.007, 2.513, -12.064], [-6.092, 7.021, -10.098], [-2.002, 7.104, -9.978], [-3.998, 5.667, -10.042], [2.082, 7.152, -9.909], [-4.055, 11.221, -10.016], [0.071, 5.8, -9.936], [-6.051, 8.433, -8.061], [-2.019, 8.525, -7.994], [-1.977, 2.907, -7.958], [0.031, 4.271, -8.02], [-4.024, 4.261, -8.022], [-4.053, 9.862, -7.999], [-4.01, 5.671, -6.015], [-2.005, 7.088, -6.015], [0.0, 0.0, -6.015], [-6.015, 7.088, -6.015], [0.0, 5.671, -6.015], [-2.005, 1.418, -6.015], [-2.005, 8.506, -4.01], [-4.01, 4.253, -4.01], [2.005, 2.835, -4.01], [-4.01, 9.924, -4.01], [-2.005, 2.835, -4.01], [0.0, 4.253, -4.01], [-4.01, 5.671, -2.005], [-2.005, 7.088, -2.005], [0.0, 0.0, -2.005], [-6.015, 7.088, -2.005], [0.0, 5.671, -2.005], [-2.005, 1.418, -2.005], [-2.005, 8.506, 0.0], [-4.01, 4.253, 0.0], [2.005, 2.835, 0.0], [-4.01, 9.924, 0.0], [-2.005, 2.835, 0.0], [0.0, 4.253, 0.0], [-4.01, 5.671, 2.005], [-2.005, 7.088, 2.005], [0.0, 0.0, 2.005], [-6.015, 7.088, 2.005], [0.0, 5.671, 2.005], [-2.005, 1.418, 2.005], [-2.005, 8.506, 4.01], [-4.01, 4.253, 4.01], [2.005, 2.835, 4.01], [-4.01, 9.924, 4.01], [-2.005, 2.835, 4.01], [0.0, 4.253, 4.01], [-4.01, 5.671, 6.015], [-2.005, 7.088, 6.015], [0.0, 0.0, 6.015], [-6.015, 7.088, 6.015], [0.0, 5.671, 6.015], [-2.005, 1.418, 6.015], [-4.022, 9.886, 8.002], [-0.014, 4.214, 7.984], [-3.993, 4.307, 8.05], [-2.024, 2.856, 7.999], [-1.983, 8.54, 8.005], [-6.028, 8.474, 8.022], [-0.03, 5.691, 9.906], [-4.038, 11.22, 10.048], [2.01, 7.022, 9.947], [-3.952, 5.797, 10.029], [-6.077, 7.036, 10.02], [-1.941, 7.234, 10.07], [-1.626, 8.673, 12.083], [-3.998, 9.841, 12.173], [-6.164, 8.139, 12.174], [0.056, 4.826, 12.215], [-3.498, 4.696, 12.183], [1.546, 7.352, 12.285], [-1.712, 4.605, 13.989], [-3.983, 3.075, 14.155], [-2.462, 9.799, 14.358], [3.011, 5.229, 14.293], [-4.642, 8.247, 14.272], [0.843, 3.623, 14.316], [-4.343, 5.774, 14.26], [0.402, 6.211, 14.374], [-2.144, 7.164, 14.318], [-6.901, 6.694, 14.338], [-1.34, 2.105, 14.446], [-3.29, 4.535, 16.297], [-4.016, 9.657, 16.465], [1.477, 5.042, 16.49], [-6.196, 8.106, 16.45], [-5.833, 5.516, 16.499], [-0.705, 3.505, 16.523], [-1.441, 8.616, 16.548], [-1.115, 6.035, 16.555], [1.1, 7.645, 16.553], [-0.352, 0.888, 16.563], [-3.678, 7.086, 16.657], [-1.747, 4.661, 18.842], [-2.095, 7.253, 18.863], [-4.662, 8.278, 18.857], [0.821, 3.634, 18.793], [-3.926, 3.148, 18.763], [-2.495, 9.827, 18.79], [3.002, 5.171, 18.853], [0.465, 6.223, 18.809], [-4.263, 5.676, 18.779], [-6.821, 6.727, 18.866], [-1.374, 2.097, 18.796], [-0.703, 3.493, 21.057], [-1.096, 6.063, 21.01], [-3.647, 7.098, 21.064], [-6.206, 8.152, 21.103], [1.071, 7.626, 21.105], [-1.457, 8.652, 21.065], [-3.994, 9.687, 21.091], [1.462, 5.028, 21.038], [-3.281, 4.507, 21.146], [-5.838, 5.542, 21.073], [-0.386, 0.924, 21.068]]}}, {"contact_face": "(0001)", "contact_strains_percent": [0.2, -6.0], "area_angstrom2": 68.2, "formula": "As44Ga42Re66", "electron_barrier_eV": 0.24, "hole_barrier_eV": 0.99, "interface_energy_J_per_m2": 1.69, "rough_electron_barriers_at_the_semiconductors_upper_and_lower_faces_from_the_field_in_its_middle_eV": [0.19, 0.29], "k_mesh": [4, 4, 1], "largest_force_eV_per_angstrom": 0.09, "relaxation_settled": true, "thickest_mixed_layer_angstrom": 0.0, "contact_atoms": 66, "contact_atoms_over_3.6_angstrom_from_the_semiconductors": 44, "structure_from_the_learned_potential": {"lattice_angstrom": [[4.01, 5.671, 0.0], [-8.019, 5.671, 0.0], [-0.813, 2.412, 42.024]], "species": ["Re", "Re", "Re", "Re", "Re", "Re", "Re", "Re", "Re", "Re", "Re", "Re", "Re", "Re", "Re", "Re", "Re", "Re", "Re", "Re", "Re", "Re", "As", "As", "As", "As", "Ga", "Ga", "Ga", "Ga", "Ga", "Ga", "As", "As", "As", "As", "As", "As", "Ga", "Ga", "Ga", "Ga", "Ga", "Ga", "As", "As", "As", "Ga", "As", "Ga", "As", "Ga", "As", "Ga", "As", "Ga", "As", "Ga", "As", "Ga", "As", "Ga", "As", "Ga", "As", "Ga", "As", "Ga", "As", "Ga", "As", "Ga", "As", "Ga", "As", "Ga", "As", "Ga", "As", "Ga", "As", "Ga", "As", "Ga", "As", "Ga", "As", "Ga", "As", "As", "As", "As", "Ga", "Ga", "Ga", "Ga", "Ga", "As", "As", "Ga", "As", "Ga", "Ga", "Ga", "As", "As", "As", "As", "Re", "Re", "Re", "Re", "Re", "Re", "Re", "Re", "Re", "Re", "Re", "Re", "Re", "Re", "Re", "Re", "Re", "Re", "Re", "Re", "Re", "Re", "Re", "Re", "Re", "Re", "Re", "Re", "Re", "Re", "Re", "Re", "Re", "Re", "Re", "Re", "Re", "Re", "Re", "Re", "Re", "Re", "Re", "Re"], "cartesian_positions_angstrom": [[-3.914, 3.632, -18.662], [-0.654, 6.73, -18.658], [-2.467, 8.784, -18.622], [0.466, 2.09, -18.605], [1.206, 4.654, -18.613], [-1.372, 4.133, -18.604], [-5.742, 5.697, -18.607], [-4.302, 10.846, -18.57], [-3.188, 6.204, -18.572], [-5.012, 8.265, -18.556], [1.927, 7.212, -18.547], [-0.275, 5.234, -16.499], [0.46, 7.809, -16.49], [-7.185, 6.242, -16.462], [-5.33, 4.171, -16.452], [-0.95, 2.672, -16.405], [-4.648, 6.759, -16.387], [-3.912, 9.338, -16.375], [-2.804, 4.676, -16.349], [-2.065, 7.249, -16.352], [1.573, 3.112, -16.277], [2.281, 5.718, -16.136], [-2.389, 8.771, -14.432], [-2.201, 1.884, -14.381], [-1.614, 5.768, -14.372], [-6.066, 7.205, -14.22], [0.737, 4.618, -14.24], [-4.293, 5.131, -14.225], [-4.093, 11.007, -14.132], [-2.003, 2.84, -12.094], [-5.958, 8.351, -11.963], [-2.06, 8.674, -11.95], [0.112, 4.097, -11.971], [-3.999, 4.273, -11.963], [-4.118, 9.982, -11.905], [-1.998, 7.062, -10.103], [1.993, 7.129, -10.059], [-5.993, 7.002, -9.964], [0.035, 5.675, -10.064], [-3.98, 5.652, -9.964], [-4.061, 11.375, -9.935], [-1.996, 8.476, -8.044], [-2.002, 2.842, -8.011], [-6.018, 8.506, -8.006], [0.002, 4.263, -8.05], [-4.009, 9.9, -8.004], [-4.004, 4.229, -7.999], [-4.01, 5.671, -6.015], [-2.005, 7.088, -6.015], [0.0, 0.0, -6.015], [-6.015, 7.088, -6.015], [0.0, 5.671, -6.015], [-2.005, 1.418, -6.015], [-2.005, 8.506, -4.01], [-4.01, 4.253, -4.01], [2.005, 2.835, -4.01], [-4.01, 9.924, -4.01], [-2.005, 2.835, -4.01], [0.0, 4.253, -4.01], [-4.01, 5.671, -2.005], [-2.005, 7.088, -2.005], [0.0, 0.0, -2.005], [-6.015, 7.088, -2.005], [0.0, 5.671, -2.005], [-2.005, 1.418, -2.005], [-2.005, 8.506, 0.0], [-4.01, 4.253, 0.0], [2.005, 2.835, 0.0], [-4.01, 9.924, 0.0], [-2.005, 2.835, 0.0], [0.0, 4.253, 0.0], [-4.01, 5.671, 2.005], [-2.005, 7.088, 2.005], [0.0, 0.0, 2.005], [-6.015, 7.088, 2.005], [0.0, 5.671, 2.005], [-2.005, 1.418, 2.005], [-2.005, 8.506, 4.01], [-4.01, 4.253, 4.01], [2.005, 2.835, 4.01], [-4.01, 9.924, 4.01], [-2.005, 2.835, 4.01], [0.0, 4.253, 4.01], [-4.01, 5.671, 6.015], [-2.005, 7.088, 6.015], [0.0, 0.0, 6.015], [-6.015, 7.088, 6.015], [0.0, 5.671, 6.015], [-2.005, 1.418, 6.015], [-4.024, 4.186, 7.988], [0.017, 4.252, 8.049], [-4.018, 9.941, 8.065], [-1.987, 2.886, 7.937], [-5.992, 8.52, 8.007], [-2.046, 8.484, 8.028], [0.033, 5.798, 9.928], [-4.023, 5.542, 9.976], [-5.963, 6.98, 9.932], [1.981, 7.216, 9.933], [-4.074, 11.397, 10.04], [-2.075, 7.035, 10.045], [-2.191, 8.128, 12.198], [-2.499, 2.444, 12.196], [-5.488, 7.51, 12.219], [-4.357, 4.484, 12.258], [-4.16, 10.376, 12.293], [0.515, 5.482, 12.351], [0.048, 2.776, 12.422], [-3.979, 8.582, 14.135], [2.216, 5.001, 14.179], [-4.753, 6.012, 14.281], [0.322, 7.061, 14.317], [-2.905, 3.99, 14.343], [-0.411, 4.433, 14.374], [-1.441, 9.105, 14.46], [-7.262, 5.5, 14.481], [-1.124, 1.841, 14.477], [1.448, 2.413, 14.482], [-2.195, 6.523, 14.514], [0.744, 5.539, 16.501], [-5.438, 9.175, 16.512], [-2.902, 9.637, 16.569], [-3.652, 7.102, 16.559], [-4.352, 4.532, 16.572], [3.286, 6.038, 16.59], [-2.558, 2.459, 16.594], [-1.074, 7.602, 16.616], [0.016, 2.955, 16.637], [-6.17, 6.571, 16.651], [-1.8, 5.005, 16.656], [-4.01, 8.614, 18.868], [-4.724, 6.032, 18.899], [-1.452, 9.14, 18.863], [2.186, 5.0, 18.862], [1.476, 2.44, 18.868], [-7.292, 5.522, 18.862], [0.374, 7.057, 18.875], [-0.351, 4.499, 18.885], [-1.086, 1.907, 18.876], [-2.188, 6.557, 18.86], [-2.911, 3.968, 18.885], [-2.906, 9.666, 21.116], [-3.627, 7.103, 21.12], [-4.352, 4.508, 21.151], [3.286, 6.058, 21.152], [-5.451, 9.157, 21.147], [-6.189, 6.574, 21.126], [-2.539, 2.451, 21.124], [0.748, 5.538, 21.15], [0.01, 2.957, 21.148], [-1.073, 7.593, 21.14], [-1.808, 5.02, 21.149]]}, "structure_relaxed_in_r2scan": {"lattice_angstrom": [[4.01, 5.671, 0.0], [-8.019, 5.671, 0.0], [-0.832, 2.387, 42.151]], "species": ["Re", "Re", "Re", "Re", "Re", "Re", "Re", "Re", "Re", "Re", "Re", "Re", "Re", "Re", "Re", "Re", "Re", "Re", "Re", "Re", "Re", "Re", "As", "As", "As", "As", "Ga", "Ga", "Ga", "Ga", "Ga", "Ga", "As", "As", "As", "As", "As", "As", "Ga", "Ga", "Ga", "Ga", "Ga", "Ga", "As", "As", "As", "Ga", "As", "Ga", "As", "Ga", "As", "Ga", "As", "Ga", "As", "Ga", "As", "Ga", "As", "Ga", "As", "Ga", "As", "Ga", "As", "Ga", "As", "Ga", "As", "Ga", "As", "Ga", "As", "Ga", "As", "Ga", "As", "Ga", "As", "Ga", "As", "Ga", "As", "Ga", "As", "Ga", "As", "As", "As", "As", "Ga", "Ga", "Ga", "Ga", "Ga", "As", "As", "Ga", "As", "Ga", "Ga", "Ga", "As", "As", "As", "As", "Re", "Re", "Re", "Re", "Re", "Re", "Re", "Re", "Re", "Re", "Re", "Re", "Re", "Re", "Re", "Re", "Re", "Re", "Re", "Re", "Re", "Re", "Re", "Re", "Re", "Re", "Re", "Re", "Re", "Re", "Re", "Re", "Re", "Re", "Re", "Re", "Re", "Re", "Re", "Re", "Re", "Re", "Re", "Re"], "cartesian_positions_angstrom": [[-3.926, 3.662, -18.688], [-0.658, 6.765, -18.719], [-2.478, 8.841, -18.625], [0.459, 2.143, -18.648], [1.22, 4.703, -18.621], [-1.379, 4.181, -18.635], [-5.749, 5.732, -18.621], [-4.32, 10.908, -18.633], [-3.187, 6.244, -18.626], [-5.017, 8.289, -18.603], [1.91, 7.274, -18.492], [-0.267, 5.285, -16.564], [0.466, 7.868, -16.466], [-7.23, 6.286, -16.532], [-5.349, 4.217, -16.46], [-0.99, 2.724, -16.408], [-4.658, 6.798, -16.462], [-3.922, 9.367, -16.479], [-2.825, 4.76, -16.465], [-2.058, 7.304, -16.443], [1.541, 3.132, -16.347], [2.298, 5.741, -16.089], [-2.458, 8.768, -14.451], [-2.236, 1.894, -14.358], [-1.643, 5.829, -14.428], [-6.082, 7.244, -14.263], [0.716, 4.602, -14.283], [-4.278, 5.166, -14.269], [-4.065, 10.954, -14.161], [-2.009, 2.857, -12.078], [-5.961, 8.362, -11.963], [-2.072, 8.677, -11.958], [0.102, 4.121, -11.981], [-4.018, 4.294, -11.988], [-4.122, 10.006, -11.892], [-2.003, 7.077, -10.082], [1.978, 7.137, -10.031], [-5.998, 7.016, -9.952], [0.024, 5.677, -10.065], [-3.986, 5.66, -9.976], [-4.069, 11.393, -9.925], [-1.998, 8.484, -8.048], [-2.009, 2.848, -8.011], [-6.022, 8.511, -8.012], [-0.001, 4.267, -8.037], [-4.01, 9.909, -7.993], [-4.007, 4.242, -7.996], [-4.01, 5.671, -6.015], [-2.005, 7.088, -6.015], [0.0, 0.0, -6.015], [-6.015, 7.088, -6.015], [0.0, 5.671, -6.015], [-2.005, 1.418, -6.015], [-2.005, 8.506, -4.01], [-4.01, 4.253, -4.01], [2.005, 2.835, -4.01], [-4.01, 9.924, -4.01], [-2.005, 2.835, -4.01], [0.0, 4.253, -4.01], [-4.01, 5.671, -2.005], [-2.005, 7.088, -2.005], [0.0, 0.0, -2.005], [-6.015, 7.088, -2.005], [0.0, 5.671, -2.005], [-2.005, 1.418, -2.005], [-2.005, 8.506, 0.0], [-4.01, 4.253, 0.0], [2.005, 2.835, 0.0], [-4.01, 9.924, 0.0], [-2.005, 2.835, 0.0], [0.0, 4.253, 0.0], [-4.01, 5.671, 2.005], [-2.005, 7.088, 2.005], [0.0, 0.0, 2.005], [-6.015, 7.088, 2.005], [0.0, 5.671, 2.005], [-2.005, 1.418, 2.005], [-2.005, 8.506, 4.01], [-4.01, 4.253, 4.01], [2.005, 2.835, 4.01], [-4.01, 9.924, 4.01], [-2.005, 2.835, 4.01], [0.0, 4.253, 4.01], [-4.01, 5.671, 6.015], [-2.005, 7.088, 6.015], [0.0, 0.0, 6.015], [-6.015, 7.088, 6.015], [0.0, 5.671, 6.015], [-2.005, 1.418, 6.015], [-4.017, 4.204, 7.968], [0.024, 4.26, 8.026], [-4.028, 9.941, 8.044], [-1.987, 2.892, 7.942], [-5.997, 8.509, 8.018], [-2.038, 8.497, 8.03], [0.035, 5.801, 9.925], [-4.006, 5.551, 9.978], [-5.98, 6.975, 9.94], [1.962, 7.259, 9.954], [-4.104, 11.413, 10.025], [-2.054, 7.057, 10.03], [-2.09, 8.133, 12.223], [-2.534, 2.518, 12.236], [-5.511, 7.463, 12.253], [-4.332, 4.496, 12.254], [-4.202, 10.474, 12.316], [0.496, 5.48, 12.367], [0.021, 2.821, 12.464], [-4.005, 8.615, 13.963], [2.182, 5.033, 14.263], [-4.777, 6.0, 14.351], [0.294, 7.094, 14.33], [-2.934, 4.029, 14.48], [-0.409, 4.485, 14.473], [-1.495, 9.129, 14.548], [-7.31, 5.553, 14.51], [-1.167, 1.924, 14.53], [1.469, 2.435, 14.56], [-2.236, 6.574, 14.529], [0.718, 5.585, 16.526], [-5.449, 9.204, 16.572], [-2.961, 9.681, 16.597], [-3.687, 7.142, 16.559], [-4.396, 4.564, 16.626], [3.254, 6.096, 16.612], [-2.586, 2.499, 16.653], [-1.094, 7.626, 16.654], [-0.011, 3.006, 16.679], [-6.198, 6.6, 16.697], [-1.833, 5.06, 16.681], [-4.042, 8.637, 19.002], [-4.748, 6.048, 18.993], [-1.486, 9.155, 18.958], [2.158, 5.024, 18.95], [1.444, 2.452, 18.911], [-7.332, 5.55, 18.943], [0.347, 7.064, 18.983], [-0.397, 4.523, 18.994], [-1.116, 1.928, 18.984], [-2.23, 6.597, 18.918], [-2.94, 3.988, 18.931], [-2.929, 9.719, 21.154], [-3.659, 7.14, 21.186], [-4.367, 4.546, 21.212], [3.268, 6.084, 21.221], [-5.486, 9.184, 21.202], [-6.217, 6.61, 21.159], [-2.568, 2.5, 21.15], [0.724, 5.588, 21.212], [-0.018, 3.004, 21.209], [-1.096, 7.631, 21.205], [-1.848, 5.068, 21.178]]}}, {"contact_face": "(0001)", "contact_strains_percent": [-3.1, -5.0], "area_angstrom2": 90.9, "formula": "As52Ga53Re86", "electron_barrier_eV": 0.74, "hole_barrier_eV": 0.49, "interface_energy_J_per_m2": 1.74, "rough_electron_barriers_at_the_semiconductors_upper_and_lower_faces_from_the_field_in_its_middle_eV": [0.85, 0.62], "k_mesh": [4, 2, 1], "largest_force_eV_per_angstrom": 0.106, "relaxation_settled": true, "thickest_mixed_layer_angstrom": 0.5, "contact_atoms": 86, "contact_atoms_over_3.6_angstrom_from_the_semiconductors": 48, "structure_from_the_learned_potential": {"lattice_angstrom": [[-8.019, 0.0, 0.0], [-4.01, -11.341, 0.0], [-0.009, 5.179, 39.831]], "species": ["Re", "Re", "Re", "Re", "Re", "Re", "Re", "Re", "Re", "Re", "Re", "Re", "Re", "Re", "Re", "Re", "Re", "Re", "Re", "Re", "Re", "Re", "Re", "Re", "Re", "Re", "Re", "Re", "Ga", "Ga", "Ga", "As", "As", "As", "As", "Ga", "Ga", "As", "As", "As", "As", "Ga", "Ga", "Ga", "Ga", "Ga", "Ga", "Ga", "Ga", "As", "As", "As", "As", "Ga", "As", "Ga", "As", "Ga", "As", "Ga", "As", "Ga", "As", "Ga", "As", "Ga", "As", "Ga", "As", "Ga", "As", "Ga", "As", "Ga", "As", "Ga", "As", "Ga", "As", "Ga", "As", "Ga", "As", "Ga", "As", "Ga", "As", "Ga", "As", "Ga", "As", "Ga", "As", "Ga", "As", "Ga", "As", "Ga", "As", "Ga", "As", "Ga", "As", "Ga", "As", "Ga", "As", "Ga", "As", "As", "As", "As", "As", "Ga", "Ga", "Ga", "Ga", "Ga", "Ga", "Ga", "Ga", "As", "As", "As", "As", "Ga", "As", "As", "As", "As", "Ga", "Ga", "Re", "Re", "Ga", "Re", "Re", "Re", "Re", "Re", "Re", "Re", "Re", "Re", "Re", "Re", "Re", "Re", "Re", "Re", "Re", "Re", "Re", "Re", "Re", "Re", "Re", "Re", "Re", "Re", "Re", "Re", "Re", "Re", "Re", "Re", "Re", "Re", "Re", "Re", "Re", "Re", "Re", "Re", "Re", "Re", "Re", "Re", "Re", "Re", "Re", "Re", "Re", "Re", "Re", "Re", "Re", "Re", "Re", "Re", "Re"], "cartesian_positions_angstrom": [[-4.688, -9.024, -16.627], [-7.33, -9.024, -16.625], [-1.998, -4.489, -16.567], [-1.999, 0.089, -16.571], [-4.688, 0.011, -16.542], [-7.331, 0.011, -16.54], [-3.322, -2.233, -16.505], [-8.696, -2.232, -16.503], [-10.019, -9.015, -16.509], [-7.348, -4.485, -16.471], [-6.01, -6.772, -16.488], [-4.669, -4.485, -16.469], [-3.331, -6.764, -16.365], [-8.689, -6.765, -16.364], [-6.009, -2.214, -16.326], [-8.582, -9.785, -14.452], [-11.455, -9.784, -14.452], [-6.006, -5.248, -14.363], [-3.265, -0.744, -14.296], [-0.728, -0.745, -14.292], [-8.705, -5.203, -14.237], [-3.31, -5.201, -14.238], [-4.718, -7.586, -14.234], [-7.298, -7.587, -14.232], [-4.615, -2.961, -14.193], [-7.4, -2.961, -14.19], [-6.004, -0.602, -13.934], [-10.018, -7.568, -13.868], [-6.007, -9.895, -13.836], [-2.002, -3.005, -13.695], [-10.021, -9.658, -12.311], [-8.339, -6.593, -12.169], [-3.677, -6.592, -12.168], [-4.366, -1.34, -12.124], [-7.639, -1.336, -12.122], [-6.012, -3.457, -12.051], [-6.004, -8.047, -11.956], [-2.0, -3.984, -10.198], [-6.01, -9.885, -10.2], [-10.018, -9.986, -9.95], [-6.009, -4.401, -9.884], [-8.019, -0.023, -9.98], [-3.999, -0.024, -9.98], [-8.192, -5.537, -9.877], [-3.827, -5.537, -9.878], [-6.011, -8.54, -8.07], [-2.001, -2.899, -8.039], [-6.012, -2.803, -8.005], [-10.022, -8.481, -7.986], [-8.021, -7.109, -8.026], [-4.002, -7.109, -8.027], [-8.052, -1.438, -8.002], [-3.972, -1.439, -8.002], [-8.019, -5.671, -6.015], [-10.024, -9.924, -6.015], [-4.01, -5.671, -6.015], [-6.015, -9.924, -6.015], [-4.01, 0.0, -6.015], [-6.015, -4.253, -6.015], [0.0, 0.0, -6.015], [-2.005, -4.253, -6.015], [-6.015, -2.835, -4.01], [-8.019, -7.088, -4.01], [-2.005, -2.835, -4.01], [-4.01, -7.088, -4.01], [-6.015, -8.506, -4.01], [-4.01, -1.418, -4.01], [-10.024, -8.506, -4.01], [-8.019, -1.418, -4.01], [-4.01, 0.0, -2.005], [-6.015, -4.253, -2.005], [0.0, 0.0, -2.005], [-2.005, -4.253, -2.005], [-4.01, -5.671, -2.005], [-6.015, -9.924, -2.005], [-8.019, -5.671, -2.005], [-10.024, -9.924, -2.005], [-6.015, -8.506, 0.0], [-4.01, -1.418, 0.0], [-10.024, -8.506, 0.0], [-8.019, -1.418, 0.0], [-2.005, -2.835, 0.0], [-4.01, -7.088, 0.0], [-6.015, -2.835, 0.0], [-8.019, -7.088, 0.0], [-4.01, -5.671, 2.005], [-6.015, -9.924, 2.005], [-8.019, -5.671, 2.005], [-10.024, -9.924, 2.005], [0.0, 0.0, 2.005], [-2.005, -4.253, 2.005], [-4.01, 0.0, 2.005], [-6.015, -4.253, 2.005], [-2.005, -2.835, 4.01], [-4.01, -7.088, 4.01], [-6.015, -2.835, 4.01], [-8.019, -7.088, 4.01], [-10.024, -8.506, 4.01], [-8.019, -1.418, 4.01], [-6.015, -8.506, 4.01], [-4.01, -1.418, 4.01], [0.0, 0.0, 6.015], [-2.005, -4.253, 6.015], [-4.01, 0.0, 6.015], [-6.015, -4.253, 6.015], [-8.019, -5.671, 6.015], [-10.024, -9.924, 6.015], [-4.01, -5.671, 6.015], [-6.015, -9.924, 6.015], [-3.993, -7.117, 7.977], [-8.042, -7.115, 7.979], [-8.04, -1.426, 8.045], [-3.994, -1.425, 8.045], [-6.018, -8.46, 7.978], [-6.017, -2.776, 7.993], [-10.027, -8.564, 8.033], [-2.008, -2.93, 8.148], [-8.09, -5.632, 9.894], [-3.942, -5.635, 9.894], [-7.859, 0.172, 9.896], [-4.18, 0.174, 9.896], [-6.018, -9.992, 9.888], [-6.014, -4.297, 9.926], [-10.03, -9.607, 10.194], [-2.008, -4.214, 10.26], [-6.012, -8.946, 12.008], [-7.642, -6.831, 12.129], [-4.38, -6.836, 12.13], [-4.242, -0.702, 12.24], [-7.8, -0.7, 12.243], [-6.01, -3.676, 12.234], [-2.007, -3.839, 13.622], [-6.02, -1.609, 13.872], [-6.013, -6.016, 13.932], [-10.03, -8.409, 14.104], [-7.412, -8.415, 14.16], [-4.624, -8.414, 14.164], [-8.781, -6.085, 14.209], [-3.25, -6.083, 14.216], [-8.701, -10.634, 14.26], [-11.354, -10.634, 14.264], [-3.293, -1.671, 14.28], [-0.728, -1.672, 14.283], [-6.017, -10.697, 14.255], [-7.45, -3.879, 14.4], [-4.58, -3.877, 14.404], [-7.353, -6.853, 16.314], [-4.68, -6.853, 16.321], [-6.017, -0.066, 16.424], [-6.016, -9.118, 16.401], [-3.348, -0.059, 16.409], [-0.668, -0.059, 16.412], [-7.33, -2.303, 16.509], [-4.704, -2.303, 16.513], [-6.016, -4.614, 16.504], [-10.025, -6.876, 16.557], [-8.684, -9.117, 16.557], [-3.318, -4.595, 16.566], [-3.348, -9.118, 16.558], [-8.713, -4.595, 16.566], [-2.006, -2.348, 16.581], [-7.354, -8.375, 18.733], [-10.028, -8.396, 18.821], [-8.691, -10.654, 18.755], [-4.682, -8.375, 18.733], [-11.366, -10.653, 18.755], [-6.018, -1.568, 18.827], [-6.019, -10.648, 18.743], [-0.672, -1.568, 18.762], [-7.359, -3.833, 18.745], [-3.343, -1.568, 18.763], [-2.008, -3.842, 18.871], [-8.68, -6.124, 18.758], [-4.678, -3.833, 18.746], [-3.357, -6.124, 18.758], [-6.019, -6.133, 18.715], [-7.348, -6.872, 21.072], [-10.025, -6.876, 21.02], [-8.689, -9.13, 21.072], [-4.685, -6.871, 21.072], [-3.345, -9.13, 21.071], [-6.016, -0.046, 21.069], [-6.016, -9.135, 20.963], [-0.666, -0.061, 21.072], [-7.363, -2.313, 21.047], [-3.348, -0.061, 21.073], [-2.007, -2.309, 21.077], [-8.691, -4.606, 21.055], [-4.67, -2.312, 21.045], [-3.342, -4.606, 21.055], [-6.017, -4.601, 20.921]]}, "structure_relaxed_in_r2scan": {"lattice_angstrom": [[-8.019, 0.0, 0.0], [-4.01, -11.341, 0.0], [-0.011, 5.158, 39.996]], "species": ["Re", "Re", "Re", "Re", "Re", "Re", "Re", "Re", "Re", "Re", "Re", "Re", "Re", "Re", "Re", "Re", "Re", "Re", "Re", "Re", "Re", "Re", "Re", "Re", "Re", "Re", "Re", "Re", "Ga", "Ga", "Ga", "As", "As", "As", "As", "Ga", "Ga", "As", "As", "As", "As", "Ga", "Ga", "Ga", "Ga", "Ga", "Ga", "Ga", "Ga", "As", "As", "As", "As", "Ga", "As", "Ga", "As", "Ga", "As", "Ga", "As", "Ga", "As", "Ga", "As", "Ga", "As", "Ga", "As", "Ga", "As", "Ga", "As", "Ga", "As", "Ga", "As", "Ga", "As", "Ga", "As", "Ga", "As", "Ga", "As", "Ga", "As", "Ga", "As", "Ga", "As", "Ga", "As", "Ga", "As", "Ga", "As", "Ga", "As", "Ga", "As", "Ga", "As", "Ga", "As", "Ga", "As", "Ga", "As", "As", "As", "As", "As", "Ga", "Ga", "Ga", "Ga", "Ga", "Ga", "Ga", "Ga", "As", "As", "As", "As", "Ga", "As", "As", "As", "As", "Ga", "Ga", "Re", "Re", "Ga", "Re", "Re", "Re", "Re", "Re", "Re", "Re", "Re", "Re", "Re", "Re", "Re", "Re", "Re", "Re", "Re", "Re", "Re", "Re", "Re", "Re", "Re", "Re", "Re", "Re", "Re", "Re", "Re", "Re", "Re", "Re", "Re", "Re", "Re", "Re", "Re", "Re", "Re", "Re", "Re", "Re", "Re", "Re", "Re", "Re", "Re", "Re", "Re", "Re", "Re", "Re", "Re", "Re", "Re", "Re", "Re"], "cartesian_positions_angstrom": [[-4.717, -9.072, -16.635], [-7.292, -9.073, -16.638], [-1.994, -4.505, -16.683], [-1.991, 0.051, -16.732], [-4.696, -0.016, -16.568], [-7.305, -0.022, -16.576], [-3.286, -2.271, -16.603], [-8.727, -2.268, -16.597], [-10.015, -9.01, -16.59], [-7.34, -4.529, -16.458], [-6.006, -6.776, -16.569], [-4.671, -4.531, -16.452], [-3.314, -6.794, -16.417], [-8.696, -6.795, -16.422], [-6.003, -2.229, -16.546], [-8.652, -9.802, -14.494], [-11.386, -9.807, -14.502], [-6.006, -5.241, -14.319], [-3.267, -0.773, -14.398], [-0.718, -0.775, -14.394], [-8.708, -5.297, -14.27], [-3.308, -5.297, -14.27], [-4.686, -7.574, -14.329], [-7.326, -7.57, -14.333], [-4.642, -2.94, -14.358], [-7.372, -2.948, -14.354], [-6.008, -0.579, -13.745], [-10.016, -7.654, -13.698], [-6.007, -9.868, -14.151], [-1.996, -3.078, -13.967], [-10.021, -9.7, -12.217], [-8.295, -6.644, -12.145], [-3.725, -6.643, -12.146], [-4.212, -1.314, -12.152], [-7.795, -1.318, -12.146], [-6.002, -3.292, -12.126], [-6.014, -8.105, -12.064], [-2.005, -3.977, -10.231], [-6.014, -9.854, -10.19], [-10.025, -10.054, -9.872], [-6.013, -4.316, -9.949], [-8.059, -0.05, -9.97], [-3.97, -0.049, -9.97], [-8.174, -5.509, -9.909], [-3.854, -5.513, -9.906], [-6.015, -8.529, -8.07], [-2.004, -2.935, -8.056], [-6.014, -2.791, -8.013], [-10.023, -8.47, -7.982], [-8.018, -7.087, -8.035], [-4.01, -7.089, -8.033], [-8.073, -1.452, -7.983], [-3.955, -1.451, -7.983], [-8.019, -5.671, -6.015], [-10.024, -9.924, -6.015], [-4.01, -5.671, -6.015], [-6.015, -9.924, -6.015], [-4.01, 0.0, -6.015], [-6.015, -4.253, -6.015], [0.0, 0.0, -6.015], [-2.005, -4.253, -6.015], [-6.015, -2.835, -4.01], [-8.019, -7.088, -4.01], [-2.005, -2.835, -4.01], [-4.01, -7.088, -4.01], [-6.015, -8.506, -4.01], [-4.01, -1.418, -4.01], [-10.024, -8.506, -4.01], [-8.019, -1.418, -4.01], [-4.01, 0.0, -2.005], [-6.015, -4.253, -2.005], [0.0, 0.0, -2.005], [-2.005, -4.253, -2.005], [-4.01, -5.671, -2.005], [-6.015, -9.924, -2.005], [-8.019, -5.671, -2.005], [-10.024, -9.924, -2.005], [-6.015, -8.506, 0.0], [-4.01, -1.418, 0.0], [-10.024, -8.506, 0.0], [-8.019, -1.418, 0.0], [-2.005, -2.835, 0.0], [-4.01, -7.088, 0.0], [-6.015, -2.835, 0.0], [-8.019, -7.088, 0.0], [-4.01, -5.671, 2.005], [-6.015, -9.924, 2.005], [-8.019, -5.671, 2.005], [-10.024, -9.924, 2.005], [0.0, 0.0, 2.005], [-2.005, -4.253, 2.005], [-4.01, 0.0, 2.005], [-6.015, -4.253, 2.005], [-2.005, -2.835, 4.01], [-4.01, -7.088, 4.01], [-6.015, -2.835, 4.01], [-8.019, -7.088, 4.01], [-10.024, -8.506, 4.01], [-8.019, -1.418, 4.01], [-6.015, -8.506, 4.01], [-4.01, -1.418, 4.01], [0.0, 0.0, 6.015], [-2.005, -4.253, 6.015], [-4.01, 0.0, 6.015], [-6.015, -4.253, 6.015], [-8.019, -5.671, 6.015], [-10.024, -9.924, 6.015], [-4.01, -5.671, 6.015], [-6.015, -9.924, 6.015], [-3.967, -7.113, 7.98], [-8.062, -7.114, 7.979], [-8.04, -1.432, 8.037], [-3.989, -1.432, 8.036], [-6.014, -8.435, 7.973], [-6.015, -2.781, 7.978], [-10.025, -8.586, 8.049], [-2.004, -2.926, 8.153], [-8.118, -5.652, 9.918], [-3.908, -5.653, 9.921], [-7.872, 0.174, 9.879], [-4.157, 0.173, 9.877], [-6.015, -9.961, 9.871], [-6.013, -4.359, 9.864], [-10.024, -9.639, 10.216], [-2.003, -4.173, 10.33], [-6.021, -8.9, 12.013], [-7.69, -6.845, 12.139], [-4.35, -6.84, 12.141], [-4.112, -0.716, 12.215], [-7.927, -0.72, 12.217], [-6.022, -3.581, 12.101], [-1.999, -3.893, 13.392], [-6.018, -1.602, 13.671], [-6.021, -6.04, 13.88], [-10.027, -8.462, 13.938], [-7.382, -8.424, 14.247], [-4.651, -8.418, 14.242], [-8.792, -6.109, 14.25], [-3.245, -6.105, 14.255], [-8.712, -10.713, 14.304], [-11.35, -10.713, 14.306], [-3.296, -1.732, 14.306], [-0.714, -1.726, 14.315], [-6.023, -10.75, 14.091], [-7.387, -3.881, 14.375], [-4.632, -3.876, 14.378], [-7.352, -6.883, 16.335], [-4.688, -6.886, 16.334], [-6.018, -0.122, 16.562], [-6.017, -9.167, 16.471], [-3.332, -0.085, 16.355], [-0.684, -0.085, 16.368], [-7.313, -2.325, 16.518], [-4.729, -2.325, 16.515], [-6.018, -4.681, 16.509], [-10.026, -6.93, 16.62], [-8.718, -9.154, 16.517], [-3.295, -4.6, 16.509], [-3.316, -9.154, 16.515], [-8.735, -4.592, 16.512], [-2.011, -2.382, 16.637], [-7.372, -8.406, 18.686], [-10.022, -8.469, 18.976], [-8.673, -10.702, 18.745], [-4.657, -8.402, 18.692], [-11.378, -10.696, 18.746], [-6.015, -1.616, 19.048], [-6.014, -10.7, 18.852], [-0.653, -1.606, 18.764], [-7.368, -3.874, 18.719], [-3.353, -1.603, 18.763], [-1.998, -3.893, 19.013], [-8.669, -6.147, 18.728], [-4.654, -3.867, 18.719], [-3.355, -6.138, 18.734], [-6.009, -6.178, 18.851], [-7.358, -6.918, 21.152], [-10.029, -6.899, 20.928], [-8.671, -9.178, 21.193], [-4.676, -6.919, 21.153], [-3.363, -9.177, 21.191], [-6.016, -0.071, 21.074], [-6.016, -9.181, 20.879], [-0.658, -0.103, 21.191], [-7.384, -2.366, 21.196], [-3.356, -0.103, 21.196], [-2.009, -2.346, 20.993], [-8.671, -4.656, 21.198], [-4.657, -2.367, 21.2], [-3.357, -4.653, 21.197], [-6.014, -4.621, 20.87]]}}], "notes_on_the_results": {"notes": ["at electron barriers under 0.23 eV the Fermi level is inside r²SCAN's own conduction band, whose electrons may hold the barrier up", "the search could add or remove atoms at the chemical potentials given, as if from a reservoir, and the interface energy includes what that gained; had the two crystals been their only source, with pure elements left over, the same cells would give 1.81 J/m², or less if those elements reacted in turn", "the calculated gap is 0.2 to 0.4 eV narrower than the measured one"]}, "run_times": ["structure search with the learned potential PET-MAD, 3 runs (144 to 191 atoms): 611 to 1,283 s each on 16 vCPUs (AMD EPYC, Intel Xeon).", "r²SCAN relaxation in our DFT code, 2 runs (144 to 152 atoms): 442 to 672 s each on 16 vCPUs (AMD EPYC, Intel Xeon).", "r²SCAN single point in our DFT code (144 atoms): 313 s on 60 vCPUs (AMD EPYC).", "r²SCAN single point in our DFT code, 2 runs (152 to 191 atoms): 160 to 275 s each on 60 vCPUs (AMD EPYC, Intel Xeon).", "r²SCAN relaxation in our DFT code (191 atoms): 819 s on 60 vCPUs (Intel Xeon)."]}